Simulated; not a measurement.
{"formula": "AgCrP2O7", "space_group": "P2_1/c", "property": "relaxed structure and formation energy", "method": {"name": "r²SCAN+U (U = 1 eV on Cr)", "program": "dft", "known_error": "On oxides and halides with a U in our tests, it missed measured formation enthalpies by 0.03 eV per atom and volumes by 1% on average. Its competing phases and elements may have used any of our builds. Put on one zero, their energies agreed within 0.13 meV per atom in nine of ten, but about one magnetic run in fifty ended in another state."}, "notes": ["A learned potential took the relaxation's first steps, and DFT finished it. No distortion of lower symmetry was looked for, except any that an order of spins or orbitals brings, so the crystal may be unstable against one.", "The hull is built from a list of measured and predicted phases of these elements, in the same method. Most of those were relaxed by a learned potential and then loosely by DFT, which in a few left the potential's cell as it was.", "The energies of the metals with a U, and of O₂, F₂ and Cl₂, each have a shift that is fitted to measured formation enthalpies.", "A label such as P1 counts that element's sites, in the structure's order.", "The formation energy is relative to fcc Ag, Cr's fitted energy, black P (measured enthalpies usually start from red P or else from white P, which lies higher) and O₂'s fitted energy.", "Our list of phases has no other structure of this formula, so none was compared.", "In our tests on oxides, the gap in r²SCAN with a U missed measured ones by 0.5 eV on average, and was about as often too wide as too narrow.", "r²SCAN+U can choose the wrong magnetic order, or give one to a crystal that really has none."], "structure": {"cell": {"a": 7.323, "b": 7.949, "c": 9.504, "beta": 111.84}, "sites": [["Ag", "4e", 0.2007, 0.0282, 0.1847], ["Cr", "4e", 0.2402, 0.0057, 0.7506], ["P", "4e", 0.1749, 0.7067, 0.9533], ["P", "4e", 0.4233, 0.2468, 0.0443], ["O", "4e", 0.0348, 0.584, 0.8445], ["O", "4e", 0.1443, 0.6099, 0.3989], ["O", "4e", 0.1846, 0.6967, 0.1153], ["O", "4e", 0.307, 0.2076, 0.8791], ["O", "4e", 0.3124, 0.1325, 0.6044], ["O", "4e", 0.383, 0.6518, 0.9467], ["O", "4e", 0.4918, 0.0884, 0.1422]], "relaxed_in": "r²SCAN+U (U = 1 eV on Cr)", "before_relaxation": {"source": "a guess, made by putting other elements into another crystal's structure, and relaxing or resizing it with learned potentials", "space_group": "P2_1/c", "cell": {"a": 7.365, "b": 8.062, "c": 9.595, "beta": 111.64}, "sites": [["Ag", "4e", 0.2015, 0.0296, 0.1865], ["Cr", "4e", 0.2404, 0.0076, 0.749], ["P", "4e", 0.1751, 0.7045, 0.949], ["P", "4e", 0.4287, 0.2437, 0.0494], ["O", "4e", 0.0332, 0.5866, 0.8397], ["O", "4e", 0.1438, 0.6153, 0.3949], ["O", "4e", 0.1854, 0.6893, 0.109], ["O", "4e", 0.3126, 0.1992, 0.8874], ["O", "4e", 0.3186, 0.1393, 0.61], ["O", "4e", 0.3825, 0.6527, 0.9444], ["O", "4e", 0.4976, 0.0892, 0.1478]]}}, "values": {"formation_energy_eV_per_atom": -2.21, "energy_above_hull_meV_per_atom": 0, "band_gap_eV": 3.15, "gap_is_direct": false, "least_direct_gap_eV": 3.25, "density_g_per_cm3": 4.32, "volume_Å3_per_atom": 11.67, "magnetic_order": "antiferromagnetic", "kind_of_order_is_decided_in_this_method": true, "net_moment_μB_per_formula_unit": 0.0, "dimensions_of_bonding": 3, "is_polar": false, "nearest_neighbours_Å": {"P–O": 1.5, "Cr–O": 1.94, "Ag–O": 2.36}, "neighbours": {"Ag": "8 O at 2.36 to 3.00 Å [2 more O at 3.49 to 3.57 Å]", "Cr": "6 O at 1.94 to 2.02 Å [CrO₆ octahedron, angles 84 to 95°]", "P1 and P2": "4 O at 1.50 to 1.61 Å", "O1, O3 and O4": "1 P at 1.51 to 1.52 Å, 1 Cr at 1.97 to 2.00 Å (P–O–Cr 128 to 146°) and 1 Ag at 2.44 to 2.71 Å", "O2": "1 P at 1.53 Å, 1 Cr at 2.02 Å (P–O–Cr 129°) and 2 Ag at 2.44 and 2.81 Å", "O5": "1 P at 1.50 Å, 1 Cr at 1.94 Å (P–O–Cr 159°) and 1 Ag at 3.00 Å", "O6": "2 P at 1.61 Å (134° apart) and 1 Ag at 2.75 Å", "O7": "1 P at 1.53 Å, 1 Cr at 1.99 Å (P–O–Cr 131°) and 1 Ag at 2.36 Å"}, "shortest_distances_of_other_pairs_Å": {"Ag–P": 3.01, "Ag–Cr": 3.51, "Ag–Ag": 3.67}, "lowest_mixture_of_other_formulas": [{"formula": "Cr2P4O13", "space_group": "P2_1/c", "share_of_atoms": 0.576, "formation_energy_eV_per_atom": -2.445, "structure_is_from": "the Materials Project"}, {"formula": "Ag3Cr(PO4)2", "space_group": "C2/m", "share_of_atoms": 0.424, "formation_energy_eV_per_atom": -1.81, "structure_is_by_analogy": true}], "energy_above_that_mixture_meV_per_atom": -34}, "notes_on_the_results": {"notes": ["Through its 8 O, Ag shares edges with 1 Ag, 2 Cr and 3 P, and corners with 3 Cr and 3 P. Through its 6 O, Cr shares edges with 2 Ag, and corners with 3 Ag and 6 P. Through its 4 O, P1 shares edges with 2 Ag, and corners with 1 Ag, 3 Cr and 1 P (P–O–P 134°). Through its 4 O, P2 shares an edge with 1 Ag, and corners with 2 Ag, 3 Cr and 1 P (P–O–P 134°).", "The relaxed crystal is itself among the listed phases, one built by analogy with a form of AgFeP₂O₇.", "Occupations of the d shells' natural orbitals, out of 1 for each spin, with U = 1 eV on Cr: Cr, majority 0.98 × 2, 0.97, 0.27, 0.26 and minority 0.22, 0.21, 0.09, 0.08, 0.07.", "The band gap is indirect, from the zone-boundary point k = (0, 0.5, 0) to the zone-boundary point k = (0.5, 0, 0). The least direct gap lies at a point near k = (0.47, 0.12, −0.28). Here k is in the reciprocal axes of the conventional cell."]}, "run_times": {"relaxation_and_ground_state": ["The learned potential PET-OMat, first guess at the structure, which DFT may not use (44 atoms): 18 s on 4 vCPUs (AMD EPYC).", "r²SCAN+U single point, 20 runs: from 7 s (44 atoms, 24 k-points, light settings) to 94 s (44 atoms, 80 k-points, spin-polarised) on 16 vCPUs, summing to 9.4 min.", "r²SCAN+U relaxation (44 atoms, 24 k-points, spin-polarised, 7 steps): 46 s on 16 vCPUs (AMD EPYC).", "r²SCAN+U single point with band energies, 3 runs (44 atoms, 80 k-points, spin-polarised): from 79 s (bands at 34 k-points) to 2.0 min (bands at 116 k-points) on 16 vCPUs (AMD EPYC), summing to 4.8 min.", "Together these used 4.0 vCPU-hours."]}}